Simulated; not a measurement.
{"formula": "HfTiPd2Cu2Al2", "space_group": "P-4m2", "property": "relaxed structure and formation energy", "method": {"name": "r²SCAN", "program": "dft", "known_error": "On alloys and other crystals with few anions or none in our tests, it missed measured formation enthalpies by 0.05 eV per atom and volumes by 1.5% on average. Its competing phases and elements may have used any of our builds. Put on one zero, their energies agreed within 0.13 meV per atom in nine of ten, but about one magnetic run in fifty ended in another state."}, "notes": ["A learned potential took the relaxation's first steps, and DFT finished it. No distortion of lower symmetry was looked for, except any that an order of spins or orbitals brings, so the crystal may be unstable against one.", "The values with spin–orbit coupling rest on a further run, with no atom moved. All the others leave it out.", "The hull is built from a list of measured and predicted phases of these elements, in the same method. Most of those were relaxed by a learned potential and then loosely by DFT, which in a few left the potential's cell as it was.", "In our tests the cohesive energies of 22 transition metals missed by 0.4 eV per atom on average, and a compound carries its elements' errors in proportion.", "The states at the Fermi level are averaged over about 0.1 eV.", "A label such as Al1 counts that element's sites, in the structure's order.", "Our list of phases has no other structure of this formula, so none was compared."], "values": {"formation_energy_eV_per_atom": -0.582, "energy_above_hull_meV_per_atom": 11, "cohesive_energy_eV_per_atom": 4.86, "band_gap_eV": 0.0, "states_at_fermi_level_per_eV_per_atom": 0.42, "unenhanced_sommerfeld_coefficient_mJ_per_K2_per_mol_of_atoms": 0.99, "density_g_per_cm3": 8.65, "volume_Å3_per_atom": 14.88, "magnetic_order": "none", "formation_energy_with_spin_orbit_eV_per_atom": -0.581, "band_gap_with_spin_orbit_eV": 0.0, "states_at_fermi_level_with_spin_orbit_per_eV_per_atom": 0.43, "dimensions_of_bonding": 3, "is_polar": false, "nearest_neighbours_Å": {"Cu–Al": 2.63, "Ti–Cu": 2.63, "Pd–Al": 2.64, "Ti–Pd": 2.64, "Hf–Pd": 2.72}, "neighbours": {"Hf": "4 Pd at 2.72 Å, 4 Cu at 2.74 Å and 6 Al (4 at 3.09 and 2 at 3.12 Å)", "Ti": "4 Cu at 2.63 Å, 4 Pd at 2.64 Å and 6 Al (4 at 3.09 and 2 at 3.12 Å)", "Pd": "2 Ti at 2.64 Å, 4 Al (2 at 2.64 and 2 at 2.72 Å), 2 Hf at 2.72 Å and 5 Cu (1 at 2.96 and 4 at 3.09 Å)", "Cu": "2 Ti at 2.63 Å, 4 Al (2 at 2.63 and 2 at 2.74 Å), 2 Hf at 2.74 Å and 5 Pd (1 at 2.96 and 4 at 3.09 Å)", "Al1": "4 Pd at 2.72 Å, 4 Cu at 2.74 Å, 4 Hf at 3.09 Å and 2 Ti at 3.12 Å", "Al2": "4 Cu at 2.63 Å, 4 Pd at 2.64 Å, 4 Ti at 3.09 Å and 2 Hf at 3.12 Å"}, "lowest_mixture_of_other_formulas": [{"formula": "Ti2PdCu3Al2", "space_group": "P-4m2", "share_of_atoms": 0.417, "formation_energy_eV_per_atom": -0.457, "structure_is_from": "OQMD"}, {"formula": "Hf2Pd3Cu", "space_group": "P4mm", "share_of_atoms": 0.188, "formation_energy_eV_per_atom": -0.7, "structure_is_from": "OQMD"}, {"formula": "Hf3PdCu2Al3", "space_group": "P-62m", "share_of_atoms": 0.188, "formation_energy_eV_per_atom": -0.579, "structure_is_from": "our own calculations"}, {"formula": "PdAl", "space_group": "P2_13", "share_of_atoms": 0.125, "formation_energy_eV_per_atom": -0.926, "structure_is_from": "the Materials Project"}, {"formula": "TiPdCuAl", "space_group": "F-43m", "share_of_atoms": 0.083, "formation_energy_eV_per_atom": -0.569, "structure_is_from": "OQMD"}], "energy_above_that_mixture_meV_per_atom": 11}, "structure": {"cell": {"a": 4.369, "c": 6.238}, "sites": [["Hf", "1a", 0, 0, 0], ["Ti", "1c", 0.5, 0.5, 0.5], ["Pd", "2g", 0, 0.5, 0.2609], ["Cu", "2g", 0, 0.5, 0.7358], ["Al", "1b", 0.5, 0.5, 0], ["Al", "1d", 0, 0, 0.5]], "relaxed_in": "r²SCAN", "before_relaxation": {"source": "a calculated one from the Open Quantum Materials Database", "space_group": "P-4m2", "cell": {"a": 4.398, "c": 6.244}, "sites": [["Hf", "1a", 0, 0, 0], ["Ti", "1c", 0.5, 0.5, 0.5], ["Pd", "2g", 0, 0.5, 0.2613], ["Cu", "2g", 0, 0.5, 0.7372], ["Al", "1b", 0.5, 0.5, 0], ["Al", "1d", 0, 0, 0.5]]}}, "notes_on_the_results": {"notes": ["The formation energy is relative to hcp Hf, ω-Ti (lower in r²SCAN than its usual form), fcc Pd (ferromagnetic in r²SCAN, unlike the real metal; the moments lower that metal by about 10 meV per Pd atom), fcc Cu and fcc Al.", "No lower state came from starting with parallel or opposed spins."]}, "run_times": {"relaxation_and_ground_state": ["The learned potential PET-MAD, first guess at the structure, which DFT may not use (8 atoms): 14 s on 4 vCPUs (Intel Xeon).", "r²SCAN single point, 9 runs: from 9 s (8 atoms, 256 k-points, light settings) to 27 s (16 atoms, 128 k-points, spin-polarised, light settings) on 4 vCPUs, summing to 2.7 min.", "r²SCAN single point (16 atoms, 128 k-points, spin-polarised, light settings): 19 s on 16 vCPUs (AMD EPYC).", "r²SCAN relaxation (8 atoms, 288 k-points, 4 steps): 16 s on 4 vCPUs (Intel Xeon).", "r²SCAN relaxation (8 atoms, 720 k-points, 5 steps): 16 s on 16 vCPUs (AMD EPYC).", "r²SCAN single point with band energies (8 atoms, 392 k-points, bands at 186 k-points): 23 s on 4 vCPUs (Intel Xeon).", "r²SCAN single point with density of states (8 atoms, 245 k-points, 1,960-point k-mesh for the density of states): 16 s on 4 vCPUs (Intel Xeon).", "r²SCAN+SOC single point with density of states (8 atoms, 245 k-points, 1,960-point k-mesh for the density of states): 30 s on 16 vCPUs (AMD EPYC).", "Together these used 33 vCPU-minutes."]}}